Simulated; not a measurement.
{"formula": "Rb2TlZnCl5", "space_group": "I4/mcm", "property": "refractive index and optical absorption", "method": {"name": "r²SCAN+rVV10 by independent particles, moved to HSE06's gap, without excitons, local fields, phonons or spin–orbit coupling", "program": "dft", "known_error": "In our tests on 54 crystals with direct gaps over 1.2 eV, it missed the refractive index measured below the gap by 3% on average, while Abbe numbers were about a quarter too high, and absorption near the edge was often only half the measured."}, "notes": ["If p, d or f levels of Tl form a band edge, spin–orbit coupling mixes them, which can shrink the spread between polarisations.", "The onsets share the error of HSE06's gap. In our tests on ten halides of Tl or Pb, HSE06 without spin–orbit coupling missed the measured gap by 0.3 eV on average, either way.", "In our tests on five halides of Tl or Pb, HSE06's gap with the coupling was 0.4 to 1.0 eV narrower than the measured one.", "Coordinates of k are in the reciprocal axes of the conventional cell.", "The remaining notes are on the crystal's structure and ground state.", "Without spin–orbit coupling, the gap in r²SCAN+rVV10 of a halide of Tl or Pb is typically about 10% too narrow.", "With spin–orbit coupling a gap in r²SCAN+rVV10 is usually too narrow, so it needn't be nearer the real one than the gap without."], "caution": "Some of these results are doubtful; see the notes after them.", "structure": {"cell": {"a": 8.634, "c": 13.851}, "sites": [["Rb", "8h", 0.158, 0.658, 0], ["Tl", "4a", 0, 0, 0.25], ["Zn", "4b", 0, 0.5, 0.25], ["Cl", "4c", 0, 0, 0], ["Cl", "16l", 0.1482, 0.6482, 0.3465]], "relaxed_in": "r²SCAN+rVV10", "starting_structure": "a calculated one from the Alexandria database"}, "values": {"refractive_index_at_long_wavelengths": 1.75, "electronic_permittivity": 3.08, "refractive_index_at_589_nm": 1.79, "refractive_index_at_589_nm_by_polarisation": {"across c": 1.78, "along c": 1.81}, "birefringence_at_long_wavelengths": 0.026, "birefringence_at_589_nm": 0.032, "abbe_number": 34, "onset_of_direct_absorption_at_1_per_μm_eV": 5.19, "onset_above_band_gap_eV": 0.01, "onset_of_direct_absorption_at_10_per_μm_eV": 5.54, "direct_absorption_at_589_nm_per_μm": 0, "efficiency_of_an_ideal_solar_cell_0.5_μm_thick_by_direct_absorption_percent": 0.0}, "ground_state": {"method": "r²SCAN+rVV10", "program": "dft", "energy_above_hull_meV_per_atom": 20, "magnetic_order": "none"}, "notes_on_the_results": {"notes": ["Every transition is moved up by 0.69 eV, which makes the least direct gap 5.18 eV, as in HSE06. That is also its band gap.", "The transition across r²SCAN+rVV10's least direct gap, at the zone-boundary point k = (0, 0, 1), is allowed: its Kane energy 2|p|²/m is 3.73 eV, as a mean over polarisations (0.00 across c and 11 along c).", "Some polarisation reaches 1 per μm at 5.18 eV, and at 5.62 eV all of them do, a spread of 0.44 eV. By axis, it is first reached at 5.62 eV across c and 5.18 eV along c.", "Up to 12 eV, the mean ε₂, smoothed by 0.1 eV, has peaks of 3.7 at 6.7 eV and 5.1 at 9.7 eV.", "Spin–orbit coupling, which is left out, narrows the least direct gap by 0.44 eV, and may move the onsets by as much."]}, "run_times": {"this_property": ["HSE06 single point with band energies (18 atoms, 16 k-points, bands at 2 k-points): 42 s on 16 vCPUs (Intel Xeon).", "r²SCAN+rVV10 single point with independent-particle optics (18 atoms, 32 k-points, 170 bands, k·p interpolation between the k-points): 85 s on 4 vCPUs (Intel Xeon).", "r²SCAN+rVV10 single point with independent-particle optics (18 atoms, 32 k-points, 1 k-point for the optics, 45 empty bands): 52 s on 4 vCPUs (Intel Xeon).", "Together these used 20 vCPU-minutes."]}}